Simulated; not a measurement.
{"property": "capture of carriers at a defect's level", "host": "zinc-blende GaAs", "formula": "GaAs", "space_group": "F-43m", "defect": "Na on a site of Ga", "symbol": "Na_Ga", "level": "(-1/-2)", "series": ["Capture at the levels of Na_Ga in zinc-blende GaAs", "Capture at the (-1/-2) level of Na_Ga in zinc-blende GaAs, alone and with a neighbouring defect", "Capture at the (-1/-2) level of defects on a site of Ga in zinc-blende GaAs", "Capture at the (-1/-2) level of Na on a cation's site, in several hosts"], "method": "Every value is calculated by DFT, and not measured, in our plane-wave PAW DFT code. Each is under its method's name: the screened hybrid HSE06; DD-r²SCAN, which is r²SCAN with a share of 1/ε∞ = 0.086 of unscreened exact exchange; the middle-range hybrid HISS; or plain r²SCAN, whose gap is too narrow. The cell has 216 sites, on r²SCAN's lattice, with one mean-value k-point and smooth cutoffs centred on 300 eV (HSE06 and HISS) and 360 eV (DD-r²SCAN and r²SCAN). The defect's runs and the band edges take large frozen cores for As. Each charge's start came from a search of many sites, shapes and spins in r²SCAN and HSE06. HSE06 relaxed those starts. To find two states that a downhill path joins, one charge's structure is then given the other charge and relaxed. Each method relaxed both states at those spins, and followed each along the line through the minima, with closed shells kept unpolarised. Lower electronic states were searched for at both minima's structures, and not at the other points. The points take a looser SCF tolerance than the default, which moved a test's energy by under 0.2 meV. Where the carrier leaves its orbital on the defect, the difference of the two curves is extended as a straight line. Levels have Kumagai and Oba's correction (Phys. Rev. B 89, 195205), and count from that method's own band edges. The ions beyond the cell are added, as a second vibration that a point charge displaces, to the relaxation energies, Huang–Rhys factors, light, barriers and cross-sections. Cross-sections follow Alkauskas, Yan and Van de Walle (Phys. Rev. B 90, 075202), on each method's anharmonic curves. All take HSE06's electron–phonon coupling with the bands within 26 meV of the edge, uncorrected for the cell's charge, and a point charge's Sommerfeld factor at HSE06's harmonic mean mass. That analysis is by our own code. There is no spin–orbit coupling, dispersion term, vibrational entropy or narrowing of the gap by vibrations.", "lab_check": {"result": "This kind missed most of the marks that were set before it was compared with measurements. Only its levels passed. The figures are HSE06's, mostly for Si, Ge and GaN, and no gate oxide or silicon nitride was checked.", "levels": "Passed in HSE06 and DD-r²SCAN, and missed in the other two. 55 of 57 were found, and missed by 0.13 eV on average (10% of the gap), and by up to 0.67. DD-r²SCAN's missed by 0.13, HISS's by 0.18 and r²SCAN's by 0.28. Differences within a host missed by 0.14 eV, which is 90% of their mean size, though those over 0.2 eV had the right sign in 93% of pairs. The only three in oxides (Ga₂O₃ and ZnO) were all about 0.4 eV too shallow (34 to 71% of their depth). HSE06's gaps of GaN and AlN are 8% too narrow, and the other hybrids' 5 to 16% too wide. Oxides' gaps may be further off.", "relaxation_energies": "Missed. 20 were too large by 0.17 eV on average (53% of the measured mean), as an offset and not a factor, and the other hybrids' were larger still. In GaN about 0.07 eV of that comes from how the measured ones are defined. Changes within a host were good to 28%, and those over 0.1 eV had the right sign in 96% of pairs. Ten phonon energies were 37% too low, largely as they leave out the ions beyond the cell.", "light": "Missed. All 16 energies were too low, by 0.45 eV on average (17%; DD-r²SCAN's missed by 12% and HISS's by 11%) and by up to 1.3 in ZnO, though changes over 0.2 eV within a host all had the right sign. Ten widths in GaN were within 11% on average, but their order was unreliable.", "cross_sections": "Missed badly. 30 of 44 got a value. The 16 that release under three times their relaxation energy were off by a median factor of 10, and by up to 10⁵. The other 14 were off by a median factor of about 6,000, and by up to 10¹⁰ or more, nearly all too low, as were all 7 at attractive centres.", "barriers": "Missed. The cross-sections' own had a value for only 11, which missed by 0.02 eV on average, or as much as their size. Of the 16 classical barriers on the curves, 8 were under 0.1 eV, and the rest were 0.12 to 2.3 eV. So a high barrier or a small cross-section here doesn't show that the real capture is slow."}, "known_error": "A random sample, of 69 levels of 25 defects, was repeated in HSE06 in a cell about twice as large, at one k-point. In gaps over 2 eV the levels moved by 0.3% of the gap on average, the relaxation energies by 1.5% of their mean and the barriers by 5% of theirs. In narrower gaps those were 1.3%, 7% and 27%, the last mostly in a few cases. Cross-sections typically moved under twofold, but at worst by over 10⁵ (in Ge). By the later, fuller set of those repeats, about one in nine distances between the minima, and one in seven Huang–Rhys factors, moved by 10% or more. Searching 26 crossings in all coordinates changed their barriers by about 20% of their mean, and lowered 5 by over 0.1 eV. In a small cell, VASP's HSE06 repeated 172 sums of the two relaxation energies to 0.3% of their mean in the wider gaps, and to 0.5% in the narrower. In one more it ended in another electronic state, and was 55% higher. A barrier that rests on an extended curve is rough. Searching 47 defects again, with three times the random moves, found a state that was over 0.1 eV lower at 5 of their 154 stable charges (3%), all in oxides.", "definitions": "Q is the mass-weighted distance along the straight line from the higher charge's minimum (x = 0) to the lower's (x = 1). A charge's relaxation energy is its energy at the other's structure above its own minimum. Its phonon energy is from the cell's curvature along Q about that minimum, and its Huang–Rhys factor counts the phonons in its relaxation. A barrier on the curves is the least classical energy at which the two states meet, with the carrier at its band's edge. Tunnelling or a crossing off the line can make a real activation energy far lower, and a repulsive centre's field adds to it. Marcus's is (released − λ)²/4λ, for the mean relaxation energy λ, where the two are within twofold. A capture is inverted if it releases more than the final charge's relaxation energy. Light's energies are vertical ones, between the level and that band's edge. They're given where they lie in the gap and both charges keep the carrier on the defect, and don't show that it glows. A width is at half height, for a Gaussian. It takes one vibration along the line for all those in the cell, and so is narrower than they would give wherever soft and stiff ones both take part. A cross-section is for direct capture by many phonons alone, into one final structure, and is the coefficient over √(3kT/m), with the density-of-states mass. It leaves out capture through excited or hydrogen-like states, other vibrations, Auger capture and light, so a real one can be far larger. The carrier is taken to be in its band, though many oxides trap holes by themselves. A host's atom between the sites, with an empty site beside it, has sometimes just swung aside by about 1 Å, with its bonds whole. A small v is a vacancy.", "notes_with_values_in_HSE06_unless_they_name_another_method": ["Some of these results are doubtful; see the notes after them."], "band_gap_eV": {"HSE06": 1.35, "DD-r²SCAN": 1.35, "HISS": 1.72, "r²SCAN": 0.96}, "level_above_valence_band_eV": {"HSE06": 0.52, "DD-r²SCAN": 0.52, "HISS": 0.64, "r²SCAN": 0.37}, "distance_between_the_minima_u½Å": {"HSE06": 5.18, "DD-r²SCAN": 4.57, "HISS": 4.57, "r²SCAN": 4.22}, "longest_move_of_an_atom_Å": {"HSE06": 0.45, "DD-r²SCAN": 0.39, "HISS": 0.39, "r²SCAN": 0.36}, "part_of_each_relaxation_energy_from_ions_beyond_the_cell_eV": 0.01, "states": [{"charge": -1, "net_spin_μB": 1, "structure_in_HSE06": "One Na lies 0.38 Å from a 4-fold site of Ga, with 4 As at 2.65 to 2.68 Å.", "relaxation_is_a_rough_one_from_an_extended_curve_in": "HSE06, DD-r²SCAN, HISS and r²SCAN", "relaxation_energy_eV": {"HSE06": 0.25, "DD-r²SCAN": 0.2, "HISS": 0.29, "r²SCAN": 0.13}, "phonon_energy_meV": {"HSE06": 10, "DD-r²SCAN": 10, "HISS": 12, "r²SCAN": 8}, "Huang_Rhys_factor": {"HSE06": 24.0, "DD-r²SCAN": 19.0, "HISS": 24.0, "r²SCAN": 15.0}}, {"charge": -2, "net_spin_μB": 0, "structure_in_HSE06": "One Na lies on a 4-fold site of Ga, with 4 As at 2.60 to 2.61 Å.", "relaxation_energy_eV": {"HSE06": 0.25, "DD-r²SCAN": 0.24, "HISS": 0.29, "r²SCAN": 0.19}, "phonon_energy_meV": {"HSE06": 10, "DD-r²SCAN": 10, "HISS": 11, "r²SCAN": 10}, "Huang_Rhys_factor": {"HSE06": 24.0, "DD-r²SCAN": 22.0, "HISS": 25.0, "r²SCAN": 18.0}}], "electron_capture": {"reaction": "Na_Ga(-1) + e⁻ → Na_Ga(-2)", "centre": "repulsive", "energy_released_eV": {"HSE06": 0.83, "DD-r²SCAN": 0.83, "HISS": 1.08, "r²SCAN": 0.59}, "barrier_on_the_curves_eV": {"HSE06": "not found, as the level stops moving", "DD-r²SCAN": "not found, as the level stops moving", "HISS": "not found, as the level stops moving", "r²SCAN": "not found, as the level stops moving"}, "Marcus's_barrier_eV": {"HSE06": 0.34, "DD-r²SCAN": 0.42, "HISS": 0.53, "r²SCAN": 0.29}, "emitted_light_eV": {"HSE06": 0.58, "DD-r²SCAN": 0.59, "HISS": 0.79, "r²SCAN": 0.41}, "its_width_at_0_K_eV": {"HSE06": 0.1, "DD-r²SCAN": 0.11, "HISS": 0.12, "r²SCAN": 0.1}, "no_cross_section": "The curves give none."}, "hole_capture": {"reaction": "Na_Ga(-2) + h⁺ → Na_Ga(-1)", "centre": "attractive", "energy_released_eV": {"HSE06": 0.52, "DD-r²SCAN": 0.52, "HISS": 0.64, "r²SCAN": 0.37}, "barrier_rests_on_an_extended_curve_in": "HSE06, DD-r²SCAN, HISS and r²SCAN", "barrier_on_the_curves_eV": {"HSE06": 0.1, "DD-r²SCAN": 0.17, "HISS": 0.14, "r²SCAN": 0.14}, "Marcus's_barrier_eV": {"HSE06": 0.07, "DD-r²SCAN": 0.1, "HISS": 0.1, "r²SCAN": 0.07}, "absorbed_light_that_frees_the_carrier_eV": {"HSE06": 0.77, "DD-r²SCAN": 0.76, "HISS": 0.93, "r²SCAN": 0.55}, "direct_multiphonon_cross_section_at_300_K_cm²": {"HSE06": 3.4e-14, "DD-r²SCAN": 3.6e-15, "HISS": 7.5e-15, "r²SCAN": 1.1e-14}, "its_range_among_the_hybrids_in_decades": 1.0, "in_HSE06": {"coupling_eV_per_u½Å": 0.015, "coupling_taken_at": "Na_Ga(-1)", "Sommerfeld_factor_at_300_K": 8.7, "coefficient_at_300_K_cm³_per_s": 5.2e-07, "cross_section_cm²": {"150 K": 6.4e-15, "450 K": 5.9e-14}, "its_activation_energy_near_300_K_eV": 0.05}}, "agreement_between_methods": {"the_level_lies": {"in the gap's lower half": "HSE06, DD-r²SCAN, HISS and r²SCAN"}, "the_electron's_capture_is": {"inverted": "HSE06, DD-r²SCAN, HISS and r²SCAN"}, "the_hole's_capture_is": {"inverted": "HSE06, DD-r²SCAN, HISS and r²SCAN"}, "range_of_λ_among_the_hybrids_as_percent_of_its_mean": 28}, "atoms_in_HSE06": {"orbital_that_takes_the_carrier": "By Löwdin's projections at x = 0.5 and one k-point, which can make like atoms differ, it has 45% on As4 (mostly p), 5% on As6 (mostly p) and 5% on As5 (mostly p), and 16% on the half of the atoms that is furthest from the defect.", "bonds_and_near_distances_that_change_most_Å_from_-1_to_-2": ["As4–Na1 2.679 → 2.603", "As2–Na1 2.653 → 2.604", "As1–Na1 2.652 → 2.604", "Ga2–As4 2.435 → 2.389", "Ga1–As4 2.435 → 2.389", "As3–Na1 2.653 → 2.608"], "columns": "atom | place at x = 0, in Å from the defect's middle | move to x = 1, in Å | moments at x = 0 and 1, in μB | Bader charges likewise", "nearest_atoms": ["Na1 | 0.00 0.00 0.00 | -0.21 0.21 0.21 | 0.04 0.00 | 0.78 0.77", "As1 | 1.23 1.67 1.65 | 0.05 0.06 0.06 | 0.02 0.00 | -0.89 -0.91", "As2 | -1.67 -1.23 1.65 | -0.06 -0.05 0.06 | 0.02 0.00 | -0.89 -0.92", "As3 | -1.66 1.66 -1.23 | -0.06 0.06 -0.06 | 0.01 0.00 | -0.89 -0.92", "As4 | 1.54 -1.54 -1.55 | -0.26 0.26 0.25 | 0.52 0.00 | -0.77 -0.92", "Ga1 | 2.68 0.28 -2.69 | -0.05 -0.12 0.05 | 0.01 0.00 | 0.80 0.81", "Ga2 | -0.28 -2.68 -2.69 | 0.12 0.05 0.05 | 0.01 0.00 | 0.80 0.81", "Ga3 | 2.69 -2.69 0.27 | -0.06 0.06 -0.12 | 0.01 0.00 | 0.80 0.81", "As5 | 4.07 -1.20 -4.08 | 0.00 0.00 0.00 | 0.05 0.00 | -0.80 -0.82", "As6 | 1.20 -4.07 -4.08 | 0.00 0.00 0.00 | 0.05 0.00 | -0.80 -0.82"]}, "curves_in_HSE06": {"columns": "x | Q in u½Å | the cell's energy in eV above its own minimum, of Na_Ga(-1) | of Na_Ga(-2). Brackets mark a point that the curve leaves out, as one charge's electrons are changing their state there or before it, and a dash one that wasn't obtained.", "points": ["-2.26 | -11.73 | 2.283 | –", "-1.73 | -8.96 | 1.419 | (1.619)", "-1.22 | -6.33 | 0.645 | 0.952", "-0.67 | -3.49 | 0.172 | 0.541", "0.00 | 0.00 | 0.000 | 0.231", "0.25 | 1.30 | 0.018 | 0.141", "0.50 | 2.59 | 0.065 | 0.067", "0.75 | 3.89 | (0.127) | 0.018", "1.00 | 5.18 | (0.189) | 0.000", "1.67 | 8.67 | (0.313) | 0.160", "2.27 | 11.78 | (0.749) | 0.639", "2.82 | 14.63 | (1.474) | 1.415", "3.40 | 17.65 | (2.570) | 2.580"]}, "host_crystal": {"primitive_cell_Å": ["2.8340 -2.8341 0.0000", "-2.8340 0.0000 -2.8340", "2.8340 2.8341 0.0000"], "supercell_matrix": [[3, 6, 3], [3, 0, 3], [3, 0, -3]], "nearest_image_Å": 17, "means_over_directions_in_r²SCAN": {"optical_permittivity": 11.67, "static_permittivity": 13.6, "mean_longitudinal_optical_phonon_meV": 36}, "masses_of_one_band_and_valley_in_HSE06": {"electron": {"density_of_states": 0.061, "harmonic_mean": 0.061}, "hole": {"density_of_states": 0.58, "harmonic_mean": 0.13}}}, "notes_on_the_results": {"notes_with_values_in_HSE06_unless_they_name_another_method": ["In HSE06, DD-r²SCAN, HISS and r²SCAN the level stops moving along the line before it reaches the conduction band. An excited state, which an extended curve may follow, or other motions could still take it there, so this doesn't show that electrons are captured slowly.", "In this host bonds that should be equal can come out slightly unequal. "]}, "run_times": ["HSE06 relaxation and search for lower electronic states in our DFT code, 3 runs (216 atoms): 29 to 34 s each on one H100.", "HSE06 in our DFT code: both charges' relaxations, the points of both curves, and the searches for lower electronic states (216 atoms): 288 s on one H100.", "HSE06 relaxation of the perfect supercell, and band edges in the primitive cell, in our DFT code (216 atoms): 13 s on one H200.", "HSE06 electron–phonon couplings with the band edges in our DFT code (216 atoms): 180 s on one H100.", "DD-r²SCAN in our DFT code: both charges' relaxations, the points of both curves, and the searches for lower electronic states (216 atoms): 395 s on one H100.", "DD-r²SCAN relaxation of the perfect supercell, and band edges in the primitive cell, in our DFT code (216 atoms): 17 s on one H100.", "HISS in our DFT code: both charges' relaxations, the points of both curves, and the searches for lower electronic states (216 atoms): 327 s on one H100.", "HISS relaxation of the perfect supercell, and band edges in the primitive cell, in our DFT code (216 atoms): 24 s on one H100.", "r²SCAN in our DFT code: both charges' relaxations, the points of both curves, and the searches for lower electronic states (216 atoms): 1,914 s on 32 vCPUs (AMD EPYC 9755).", "r²SCAN relaxation of the perfect supercell, and band edges in the primitive cell, in our DFT code (216 atoms): 34 s on 32 vCPUs (AMD EPYC)."]}